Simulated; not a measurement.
{"formula": "Li2LaPaTe4", "space_group": "P2/m", "property": "band gap", "method": {"name": "HSE06, without phonons or spin–orbit coupling", "program": "dft", "known_error": "In our tests HSE06 left no gap in two magnets that are measured to have one of about 1 eV or more."}, "notes": ["The calculation keeps the crystal's symmetry, so it could miss a gap that needs orbitals or charges to order, or atoms to pair.", "The remaining notes are on the crystal's structure and ground state.", "Few compounds of Pa have been made, so a missing competing phase is likelier than usual.", "A partly filled 5f shell has several states in r²SCAN, and a calculation can end in one that is up to 0.1 eV per atom above the lowest, with another gap and another ranking of the magnetic orders. In our tests, r²SCAN's volumes for metals with moments on uranium, plutonium or americium ran from 6% too small to 15% too large.", "The ground state's moments on protactinium are the spins alone, without the orbital moments that spin–orbit coupling brings. The real moments on protactinium, and their order, may be quite different, and in many such metals they vanish.", "DFT can miss strong correlation in the 5f bands of protactinium, so the real states at the Fermi level may be quite different.", "r²SCAN+rVV10 can give a metal moments that are too large, or that the real one lacks, and can choose the wrong order."], "caution": "Some of these results are doubtful; see the notes after them.", "values": {"band_gap_eV": 0.0}, "structure": {"cell": {"a": 7.546, "b": 4.371, "c": 7.748, "beta": 109.44}, "sites": [["Li", "1a", 0, 0, 0], ["Li", "1f", 0, 0.5, 0.5], ["La", "1e", 0.5, 0.5, 0], ["Pa", "1g", 0.5, 0, 0.5], ["Te", "2m", 0.2342, 0, 0.736], ["Te", "2n", 0.236, 0.5, 0.25]], "relaxed_in": "r²SCAN+rVV10", "starting_structure": "a calculated one from the Alexandria database"}, "ground_state": {"method": "r²SCAN+rVV10", "program": "dft", "energy_above_hull_meV_per_atom": 51, "band_gap_eV": 0.0, "band_gap_with_spin_orbit_eV": 0.0, "magnetic_order": "antiferromagnetic"}, "notes_on_the_results": {"notes": ["HSE06's state is the lower of two that were found with the d or f orbitals filled differently, by 15 meV per atom.", "The remaining notes are on the crystal's structure and ground state.", "Spin–orbit coupling takes the ground state's density of states at the Fermi level from 0.31 to 0.51 per eV per atom. So large a change may come from a sharp peak, and is then unreliable."]}, "run_times": {"this_property": ["HSE06 single point with band energies, 2 runs (16 atoms, 36 k-points, bands at 7 k-points, spin-polarised): 22 to 30 min each on 32 vCPUs (Intel Xeon).", "PBEsol+U single point, 4 runs (16 atoms, 6 k-points, spin-polarised): 15 s to 2.8 min each on 4 vCPUs (Intel Xeon), summing to 4.8 min.", "PBEsol+U search for the lowest filling of the orbitals (16 atoms, 6 k-points, spin-polarised, light settings): 57 s on 4 vCPUs (Intel Xeon).", "Together these used 28 vCPU-hours."]}}